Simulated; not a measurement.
{"formula": "Sb2TeSe5", "space_group": "Cmcm", "property": "lattice thermal conductivity", "of": {"temperature_K": 300}, "method": {"name": "harmonic phonons by finite displacements in r²SCAN+rVV10", "program": "Our DFT code for the forces and phonopy 4.13 for the interpolation, with our own scripts for the force constants and sums", "known_error": "In our tests of r²SCAN, 11 of 136 crystals with a measured structure had an imaginary mode, and in 7 crystals whose lowest mode was at 20i to 73i cm⁻¹, VASP's lay within 9 cm⁻¹ of it."}, "notes": ["The electrons are smeared by 0.15 eV, which weakens any anomaly that comes from the Fermi surface.", "In a metal an imaginary mode can depend on the functional: in our test on a compound without moments, one of about 70i cm⁻¹ in r²SCAN was a real 75 in PBEsol.", "The k-points can move a metal's low modes far: in our tests a denser mesh raised one by half in one metal, and made a large imaginary one real in another.", "Wavevectors q are in the reciprocal axes of the conventional cell. After ≡ comes the shortest equivalent one.", "The values leave out spin–orbit coupling."], "caution": "Some of these results are doubtful; see the notes after them.", "structure": {"cell": {"a": 5.685, "b": 13.475, "c": 13.246}, "sites": [["Sb", "8f", 0, 0.1732, 0.0562], ["Te", "4c", 0, 0.8169, 0.25], ["Se", "4c", 0, 0.2824, 0.25], ["Se", "8f", 0, 0.0515, 0.6132], ["Se", "8f", 0, 0.3344, 0.5568]], "relaxed_in": "r²SCAN+rVV10", "starting_structure": "a calculated one from the Alexandria database"}, "values": {"conductivity_W_per_m_K": null}, "ground_state": {"method": "r²SCAN+rVV10", "program": "our DFT code", "energy_above_hull_meV_per_atom": 125, "magnetic_order": "none"}, "notes_on_the_results": {"notes": ["No conductivity was calculated, since the Boltzmann equation needs every phonon to be real.", "The imaginary modes weren't calculated again with more k-points, although too few can make one where the bands are steep.", "There are imaginary modes at 4 of the 6 wavevectors that were calculated. The lowest calculated mode is 81i cm⁻¹ at the zone-boundary point q = (1, 0, 0) ≡ (0, 1, 0). It has 55% of its kinetic energy on Se, 25% on Sb and 20% on Te, and moves the atoms mostly along a. Se moves furthest. So the crystal, as calculated, would distort at 0 K, unless zero-point motion prevents it. Heat can make such a structure stable, which harmonic phonons can't show."]}, "run_times": {"this_property": ["Our DFT code, r²SCAN+rVV10 single point, 66 runs: from 14 s (16 atoms, 96 k-points) to 79 s (32 atoms, 48 k-points) on 16 vCPUs (AMD EPYC), summing to 56 min.", "phonopy, phonon spectrum and thermal properties from given force constants (16 atoms): 2 s on 4 vCPUs (AMD EPYC).", "phonopy, phonon density of states from given force constants (16 atoms): 2 s on 4 vCPUs (AMD EPYC).", "Together these used 15 vCPU-hours."]}}